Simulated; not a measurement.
{"formula": "BiSc3S6", "space_group": "P2_1/m", "property": "Seebeck coefficient against doping and temperature", "of": {"carriers": "holes"}, "method": {"name": "Boltzmann equation at a constant relaxation time, on r²SCAN's bands with spin–orbit coupling", "program": "The DFT code and BoltzTraP2 26.3.1", "known_error": "In our only tests with gaps over 1 eV in r²SCAN, on three oxides and TiCoSb, whose gaps reach 2.2 eV, it fell short of all 14 measured coefficients, typically by a third. Our checks add no k-points between the lines that a note describes, so a value can occasionally be off by several times what they show, above all where many bands cross near an edge, as in a supercell."}, "notes": ["Each mass is that of one parabolic band with as many holes and the same conductivity or Seebeck coefficient.", "The values without an axis are for grains of all orientations side by side. In so low a symmetry the axes are the conductivity's principal ones, which are found anew at each doping and temperature.", "While one sign of carrier conducts, the coefficient depends on how the relaxation time changes with energy, and not on its length. The second set of values has scattering in proportion to the density of states, which in doped crystals missed measurements by more, nearly always falling short, and sometimes had the wrong sign.", "The highest power factor is sought among the dopings of 10¹⁷ to 10²¹ per cm³ that give the coefficient the carriers' own sign, and leave the Fermi level within 0.5 eV of the gap.", "Doping only moves the Fermi level in the static crystal's bands, which is crude at 10²¹ per cm³. Phonon drag and polarons are left out, and whether the crystal can be so doped or so heated isn't calculated.", "The remaining notes are on the crystal's structure and ground state.", "Without spin–orbit coupling, the gap in r²SCAN of a compound of Pb, Bi or Po can be far wider than the real one, as it is in PbTe and Bi₂Te₃.", "With spin–orbit coupling a gap in r²SCAN is usually too narrow, so it needn't be nearer the real one than the gap without."], "values": {"net_doping_per_cm3": [1e+18, 1e+19, 1e+20, 1e+21], "seebeck_coefficient_microvolt_per_K": {"300 K": [528, 331, 146, 45], "600 K": [620, 422, 231, 84], "900 K": [680, 482, 288, 123]}, "seebeck_coefficient_with_scattering_by_density_of_states_microvolt_per_K": {"300 K": [483, 287, 104, 8], "600 K": [563, 365, 172, 33], "900 K": [616, 418, 224, 62]}, "seebeck_coefficient_by_axis_microvolt_per_K": {"best conducting": {"300 K": [518, 320, 131, 67], "600 K": [589, 391, 196, 113], "900 K": [718, 520, 325, 147]}, "second": {"300 K": [552, 355, 171, 4], "600 K": [658, 461, 269, 28], "900 K": [636, 438, 242, 70]}, "third": {"300 K": [518, 322, 140, 48], "600 K": [615, 417, 227, 76], "900 K": [674, 476, 282, 117]}}, "conductivity_over_relaxation_time_1e18_per_ohm_m_s": {"300 K": [0.028, 0.28, 2.5, 15], "600 K": [0.021, 0.21, 2.0, 14], "900 K": [0.017, 0.17, 1.6, 12]}, "conductivity_over_relaxation_time_by_axis_1e18_per_ohm_m_s": {"best conducting": {"300 K": [0.045, 0.45, 3.9, 24], "600 K": [0.029, 0.29, 2.6, 24], "900 K": [0.024, 0.24, 2.4, 22]}, "second": {"300 K": [0.026, 0.26, 2.6, 13], "600 K": [0.025, 0.25, 2.5, 11], "900 K": [0.019, 0.19, 1.8, 9.3]}, "third": {"300 K": [0.014, 0.13, 1.1, 6.7], "600 K": [0.0099, 0.098, 0.9, 5.9], "900 K": [0.0076, 0.076, 0.72, 5.2]}}, "undoped_seebeck_coefficient_microvolt_per_K": {"900 K": 481}, "undoped_seebeck_coefficient_with_scattering_by_density_of_states_microvolt_per_K": {"900 K": 578}, "undoped_seebeck_coefficient_by_axis_microvolt_per_K": {"best conducting": {"900 K": 279}, "second": {"900 K": 766}, "third": {"900 K": 651}}, "undoped_conductivity_over_relaxation_time_1e18_per_ohm_m_s": {"900 K": 0.00041}, "undoped_conductivity_over_relaxation_time_by_axis_1e18_per_ohm_m_s": {"best conducting": {"900 K": 0.00068}, "second": {"900 K": 0.00038}, "third": {"900 K": 0.00016}}, "undoped_carriers_of_each_sign_per_cm3": {"900 K": 1.8e+16}, "fermi_level_below_the_valence_band_top_eV": {"300 K": [-0.1, -0.04, 0.04, 0.2], "600 K": [-0.26, -0.14, -0.01, 0.18], "900 K": [-0.44, -0.26, -0.08, 0.16]}, "conductivity_mass_in_electron_masses": {"300 K": [1.0, 1.0, 1.1, 1.9], "600 K": [1.3, 1.3, 1.4, 2.1], "900 K": [1.7, 1.7, 1.7, 2.3]}, "seebeck_mass_in_electron_masses": {"300 K": [1.3, 1.3, 1.3, 1.5], "600 K": [1.3, 1.3, 1.3, 1.5], "900 K": [1.4, 1.4, 1.4, 1.6]}, "highest_power_factor_over_relaxation_time_1e10_W_per_m_K2_s": {"300 K": 5.5, "600 K": 12, "900 K": 19}, "doping_at_that_power_factor_per_cm3": {"300 K": 8e+19, "600 K": 3e+20, "900 K": 6e+20}, "seebeck_coefficient_at_that_power_factor_microvolt_per_K": {"300 K": 163, "600 K": 155, "900 K": 158}, "gap_of_these_bands_eV": 1.56}, "structure": {"cell": {"a": 10.748, "b": 3.813, "c": 10.882, "beta": 109.63}, "sites": [["Bi", "2e", 0.0355, 0.25, 0.1917], ["Sc", "2e", 0.1607, 0.25, 0.5858], ["Sc", "2e", 0.4416, 0.25, 0.337], ["Sc", "2e", 0.6693, 0.25, 0.9953], ["S", "2e", 0.1223, 0.25, 0.97], ["S", "2e", 0.3911, 0.25, 0.5576], ["S", "2e", 0.4801, 0.25, 0.1144], ["S", "2e", 0.7215, 0.25, 0.7715], ["S", "2e", 0.7976, 0.25, 0.247], ["S", "2e", 0.9197, 0.25, 0.5837]], "relaxed_in": "r²SCAN", "starting_structure": "a calculated one from the Alexandria database"}, "ground_state": {"method": "r²SCAN", "program": "dft", "energy_above_hull_meV_per_atom": 47, "magnetic_order": "none"}, "notes_on_the_results": {"notes": ["The bands have a gap of 1.56 eV, against a gap of 1.84 eV without spin–orbit coupling.", "Within 0.3 eV of their top, the valence bands have maxima at a point near k = (0.31, 0, −0.08) (2 valleys) and at a point near k = (0.19, 0, 0) (2 valleys, 0.15 eV lower). Here k is in the reciprocal axes of the conventional cell. Valleys with a barrier of under 15 meV between them count as one. Where two bands cross, the interpolation can make the crossing look like a valley.", "The sums count the calculated bands' states within 1.2 eV of the band edges, with BoltzTraP2's limit on the Fermi function's argument (fd._FD_XMAX) set to 60. For the second set, our script finds the mean squared velocity at each energy in bins of 0.005 meV, on up to eight randomly shifted k-meshes.", "BoltzTraP2 interpolated the bands from 447 k-points that symmetry leaves distinct, and misses further points near the edges by about 1 meV. The crystal's lattice planes lie up to 10.2 Å apart, so each k-point near a band edge was put on a line of 12 across the zone, at right angles to those planes. As a check, the sums were repeated with lines of half as many, and with a Fourier series that is smoother from one line to the next, each time with other random shifts. That changes the given tables of Seebeck coefficients and conductivities by 2% or less, with a coefficient's size taken as at least 86 μV/K and at most 500.", "The undoped values hang on the gap, and the coefficient above all on the assumption that electrons and holes have the same relaxation time. At 900 K they hold only for a perfect crystal, since a real one's defects can outnumber so few carriers. At 300 and 600 K so few carriers cross the gap that they aren't given."]}, "run_times": {"this_property": ["r²SCAN+SOC single point with band energies, 3 runs (20 atoms, 24 k-points): from 24 s (bands at 30 k-points) to 55 s (bands at 96 k-points) on 16 vCPUs (AMD EPYC), summing to 2.0 min.", "r²SCAN+SOC single point with band energies, 2 runs (20 atoms, 24 k-points, bands at 150 k-points): 73 s to 3.6 min each on 16 vCPUs (Intel Xeon).", "BoltzTraP2, band interpolation and Boltzmann transport, 3 runs (20 atoms, 20 bands): from 14 s (447 irreducible k-points) to 15 s (339 irreducible k-points) on 4 vCPUs (AMD EPYC), summing to 43 s.", "BoltzTraP2, band interpolation and search for valleys (20 atoms, 20 bands, 153 irreducible k-points): 2 s on 4 vCPUs (AMD EPYC).", "Together these used 1.9 vCPU-hours."]}}